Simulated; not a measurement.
{"formula": "BaRh3Ga2", "space_group": "P6/mmm", "property": "optical response and colour of a metal", "method": {"name": "r²SCAN", "program": "dft", "known_error": "In our tests on 21 metals, its reflectance near 633 nm missed the measured one by 4 percentage points in the median, but by 19 to 28 in copper, TiN and AuAl₂, and in an earlier test by 38 in VN."}, "notes": ["The spectrum is that of independent particles, without local fields or spin–orbit coupling. The free electrons' damping isn't calculated, but taken as 0.1 eV. The transitions between bands are smeared by 0.1 eV, and their lifetimes, which would smooth peaks and dips, are left out.", "A reflectance is a flat surface's at normal incidence, and the colour is that of its mirror reflection in daylight. They and ε are means over polarisations. The film is free-standing and has that mean ε, and the sunlight is AM1.5G. The sphere is far smaller than the wavelength, and a value for a range is a mean over photon energy.", "The lowest plasmon is taken as the first energy at which ε₁ rises through zero with an ε₂ under 2, or under 5 if that zero is sharp. The strongest peak of energy loss can lie far higher. Over 8 eV ε₁ often grazes zero, so the plasmon can be many eV wide, and another zero could have counted. Its energy hasn't been tested against measurement."], "structure": {"cell": {"a": 5.811, "c": 3.755}, "sites": [["Ba", "1a", 0, 0, 0], ["Rh", "3g", 0.5, 0, 0.5], ["Ga", "2c", "1/3", "2/3", 0]], "relaxed_in": "r²SCAN", "starting_structure": "a calculated one from the Alexandria database"}, "values": {"unscreened_plasma_energy_of_free_electrons_eV": 5.22, "least_unscreened_plasma_energy_over_polarisations_eV": 3.58, "polarisation_of_plasmon_and_onset": "along c", "lowest_plasmon_eV": 11.81, "interband_onset_eV": null, "reflectance_percent": {"450 nm": 50, "550 nm": 55, "633 nm": 52, "650 nm": 54}, "permittivity_at_633_nm": {"ε1": -3.3, "ε2": 10}, "interband_ε2": {"0.5 eV": 12, "0.75 eV": 29, "1 eV": 45, "1.25 eV": 29, "1.5 eV": 16, "2 eV": 10, "3 eV": 7.7, "5 eV": 5.4}, "plasmonic_quality_−ε1/ε2_at_633_nm": 0.32, "colour_CIELAB": {"L*": 78, "a*": -3, "b*": 4, "C*": 5}, "sunlight_absorbed_by_an_opaque_piece_percent": 39, "daylight_through_a_10_nm_film_percent": 36, "width_of_hyperbolic_range_eV": 0.0, "absorption_of_a_small_sphere_in_water_um2_per_um3": {"400 to 700 nm": 23, "700 to 1350 nm": 5.6}, "mean_interband_ε2_from_800_to_2500_nm": 28}, "ground_state": {"method": "r²SCAN", "program": "dft", "energy_above_hull_meV_per_atom": 0, "magnetic_order": "none"}, "notes_on_the_results": {"notes": ["The free electrons' plasma energy is 5.22 eV (3.6 across c and 7.5 along c). The plasmon is given for light polarised along c, where the crystal conducts best. That polarisation's ε₁ first rises through zero at 4.27 eV, but with an ε₂ of 5.6 that is too damped to count as a plasmon. The lowest zero that is sharp, or has little loss, is the plasmon at 11.81 eV.", "Up to 8 eV, the mean ε₂ of the transitions between bands has a local peak of 45 at 1.0 eV. For light polarised along c, the ε₂ of the transitions between bands is already over 1 at 0.3 eV, the lowest energy that is looked at, so no onset is given. A clear window, in which it stays under 1 just above the plasmon, is looked for only where the plasmon lies under 5 eV.", "At 633 nm, by axis, ε is 2.7 + 11i across c and −15 + 9.3i along c. Depending on the polarisation, it reflects 39% across c and 79% along c, a contrast of 39 points by the unrounded values.", "The absorption of a small sphere of it in water has no strong, clear peak between 0.5 and 5 eV, but rises to 64 μm² per μm³ by 5 eV. The sphere's plasmon needs ε₁ near −3.5 and a small ε₂.", "From 5.35 eV to 7.70 eV, ε₁ is negative for one polarisation and positive for another, and that is the widest of several such stretches. But to count as hyperbolic it has to be larger in size than ε₂ in both, and no such range is 0.05 eV wide. Within that stretch it comes nearest at 6.46 eV, where ε is 1.6 + 6.7i across c and −1.2 + 5.0i along c."]}, "run_times": {"this_property": ["r²SCAN single point with independent-particle optics (6 atoms, 768 k-points, 99 bands, k·p interpolation between the k-points): 55 s on 4 vCPUs (AMD EPYC)."]}}